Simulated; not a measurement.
{"formula": "SnTe", "space_group": "Fm-3m", "property": "the electronic permittivity and Born charges in a chosen functional, on the same structure", "method": {"name": "the electrons' response, starting from the crystal as relaxed in r²SCAN", "program": "our DFT code", "settings": {"functional": "r2scan"}, "as_run": ["Our DFT code calculated the response to a field by perturbation theory in r²SCAN, on the structure from r²SCAN."], "in_general": "Perturbation theory in the chosen functional, with no U, gives the electrons' response to a uniform field, with local fields and exchange and correlation. The structure and magnetic order stay the ground state's, so a difference between functionals is the electrons' alone. Against about 20 crystals' measurements, the mean permittivity in PBEsol was typically 10% high, in r²SCAN 4% high and in HSE06 2% off, more at narrow gaps. Our DFT code, or in a repeat VASP, gives the permittivity and the Born charges, and our own scripts impose the crystal's symmetry and the charges' sum rule, and take square roots for the indices."}, "notes": ["Our DFT code calculated the response to a field by perturbation theory in r²SCAN, on the structure from r²SCAN."], "structure": {"cell": {"a": 6.37}, "sites": [["Sn", "4a", 0, 0, 0], ["Te", "4b", 0.5, 0.5, 0.5]], "relaxed_in": "r²SCAN", "starting_structure": "a measured one from the Crystallography Open Database"}, "values": {"electronic_permittivity_in_r²SCAN": null, "refractive_index_in_r²SCAN": null, "birefringence_in_r²SCAN": null}, "notes_on_the_results": {"notes": ["This tool's values are printed only as calculated, and are too unsure to count as results. In r²SCAN the least direct gap is under 0.3 eV, which is the limit that we set for relying on the response to a field.", "Electronic permittivity ε∞, with the ions held: 52.42. Well below the gap and above the vibrations, the mean gives a refractive index of 7.240.", "Born charges in e, as means over directions: Sn +7.68, Te −7.68."]}, "run_times": {"this_calculation": ["Our DFT code, r²SCAN single point (2 atoms, 8×8×8 k-mesh): 2 s on 4 vCPUs (Intel Xeon).", "Our DFT code, r²SCAN DFPT permittivity and Born charges with their ground state (2 atoms, 8×8×8 k-mesh, 16×16×16 non-uniform k-mesh for the field's response in a reduced basis): 2.2 min on 4 vCPUs (Intel Xeon).", "Together these used 8.9 vCPU-minutes."]}}